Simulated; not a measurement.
{"formula": "BaMg2ZnIn", "space_group": "I4mm", "property": "plasma frequency and Fermi velocity", "method": {"name": "r²SCAN", "program": "The DFT code and BoltzTraP2 26.3.1", "known_error": "In our tests on 28 metals, its plasma frequencies missed the measured ones by 13% in the median and were mostly too high, most of all in the magnets Fe and FeSn, at 1.7 and 2.6 times the measured."}, "notes": ["BoltzTraP2 interpolated the bands from 153 irreducible k-points. The sums over the Fermi surface are at 300 K, without spin–orbit coupling. The plasma frequency is Drude's, unscreened. All electrons are taken to have one mean free path λ, which isn't calculated. Correlations that make electrons heavier are left out."], "values": {"plasma_frequency_eV": 4.13, "rms_fermi_velocity_1e5_m_per_s": 5.38, "resistivity_times_mean_free_path_1e-16_ohm_m2": 17.5, "lowest_plasma_frequency_eV": 3.88, "highest_plasma_frequency_eV": 4.6, "resistivity_times_mean_free_path_along_best_axis_1e-16_ohm_m2": 17.0, "resistivity_times_mean_free_path_along_worst_axis_1e-16_ohm_m2": 17.8}, "structure": {"cell": {"a": 4.866, "c": 11.832}, "sites": [["Ba", "2a", 0, 0, 0], ["Mg", "4b", 0, 0.5, 0.2467], ["Zn", "2a", 0, 0, 0.6193], ["In", "2a", 0, 0, 0.3893]], "relaxed_in": "r²SCAN", "starting_structure": "a calculated one from the Open Quantum Materials Database"}, "ground_state": {"method": "r²SCAN", "program": "dft", "energy_above_hull_meV_per_atom": 40, "magnetic_order": "none"}, "notes_on_the_results": {"notes": ["The plasma frequency is 3.88 eV in the ab plane and 4.60 along c, with a root mean square of 4.13. On their own k-mesh, these sums have 0.63 states per eV and atom at the Fermi level.", "The resistivity times λ is 17.8 × 10⁻¹⁶ Ω m² in the ab plane and 17.0 along c, with a harmonic mean of 17.5."]}, "run_times": {"this_property": ["r²SCAN single point with band energies, 2 runs (5 atoms, 400 k-points): 15 s (bands at 60 k-points) and 22 s (bands at 153 k-points) on 4 vCPUs (AMD EPYC).", "r²SCAN single point with band energies (5 atoms, 400 k-points, bands at 320 k-points): 11 s on 16 vCPUs (AMD EPYC).", "BoltzTraP2, band interpolation and Boltzmann transport, 2 runs (5 atoms, 5 bands): 11 s (153 irreducible k-points) and 12 s (60 irreducible k-points) on 4 vCPUs (AMD EPYC).", "Together these used 6.9 vCPU-minutes."]}}